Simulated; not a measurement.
{"formula": "Sc4Pt3Au", "space_group": "R-3m", "property": "optical response and colour of a metal", "method": {"name": "r²SCAN", "program": "dft", "known_error": "In our tests on 21 metals, its reflectance near 633 nm missed the measured one by 4 percentage points in the median, but by 19 to 28 in copper, TiN and AuAl₂, and in an earlier test by 38 in VN."}, "notes": ["The spectrum is that of independent particles, without local fields or spin–orbit coupling. The free electrons' damping isn't calculated, but taken as 0.1 eV. The transitions between bands are smeared by 0.1 eV, and their lifetimes, which would smooth peaks and dips, are left out.", "A reflectance is a flat surface's at normal incidence, and the colour is that of its mirror reflection in daylight. They and ε are means over polarisations. The film is free-standing and has that mean ε, and the sunlight is AM1.5G. The sphere is far smaller than the wavelength, and a value for a range is a mean over photon energy. The dip is the lowest clear local minimum from 390 to 750 nm, and its place is only rough.", "The lowest plasmon is taken as the first energy at which ε₁ rises through zero with an ε₂ under 2, or under 5 if that zero is sharp. The strongest peak of energy loss can lie far higher. Over 8 eV ε₁ often grazes zero, so the plasmon can be many eV wide, and another zero could have counted. Its energy hasn't been tested against measurement."], "structure": {"cell": {"a": 4.676, "c": 22.968}, "sites": [["Sc", "6c", 0, 0, 0.1231], ["Sc", "6c", 0, 0, 0.3735], ["Pt", "3a", 0, 0, 0], ["Pt", "6c", 0, 0, 0.2513], ["Au", "3b", 0, 0, 0.5]], "relaxed_in": "r²SCAN", "starting_structure": "a calculated one from the Alexandria database"}, "values": {"unscreened_plasma_energy_of_free_electrons_eV": 5.49, "least_unscreened_plasma_energy_over_polarisations_eV": 5.41, "polarisation_of_plasmon_and_onset": "none, as they are those of the mean ε", "lowest_plasmon_eV": 11.91, "interband_onset_eV": null, "reflectance_percent": {"450 nm": 18, "550 nm": 45, "633 nm": 62, "650 nm": 64}, "permittivity_at_633_nm": {"ε1": -5.8, "ε2": 5.7}, "dip_in_reflectance": {"wavelength_nm": 440, "reflectance_percent": 17}, "interband_ε2": {"0.5 eV": 86, "0.75 eV": 19, "1 eV": 9.8, "1.25 eV": 7.0, "1.5 eV": 6.0, "2 eV": 5.2, "3 eV": 3.4, "5 eV": 15}, "plasmonic_quality_−ε1/ε2_at_633_nm": 1.0, "colour_CIELAB": {"L*": 73, "a*": 4, "b*": 36, "C*": 36}, "sunlight_absorbed_by_an_opaque_piece_percent": 35, "daylight_through_a_10_nm_film_percent": 59, "width_of_hyperbolic_range_eV": 0.0, "absorption_of_a_small_sphere_in_water_um2_per_um3": {"400 to 700 nm": 32, "700 to 1350 nm": 5.5}, "mean_interband_ε2_from_800_to_2500_nm": 18}, "ground_state": {"method": "r²SCAN", "program": "dft", "energy_above_hull_meV_per_atom": 13, "magnetic_order": "none"}, "notes_on_the_results": {"notes": ["The free electrons' plasma energy is 5.49 eV (5.5 across c and 5.4 along c). The mean ε₁ first rises through zero at 2.55 eV, but with an ε₂ of 4.0 that is too damped to count as a plasmon. With such a loss a zero counts only if its width is under a fifth of its energy, and this one's width is 1.01 eV. The lowest zero that is sharp, or has little loss, is the plasmon at 11.91 eV.", "Up to 8 eV, the mean ε₂ of the transitions between bands has a local peak of 17 at 4.8 eV. It is already over 1 at 0.3 eV, the lowest energy that is looked at, so no onset is given. A clear window, in which it stays under 1 just above the plasmon, is looked for only where the plasmon lies under 5 eV.", "Between 0.5 and 5 eV, a small sphere of it in water absorbs with its most prominent peak at 2.32 eV, where its cross-section for each volume is 47 μm² per μm³ and ε is −1.9 + 4.7i. The sphere's plasmon needs ε₁ near −3.5 and a small ε₂.", "From 4.95 eV to 5.04 eV, ε₁ is negative for one polarisation and positive for another. But to count as hyperbolic it has to be larger in size than ε₂ in both, and no such range is 0.05 eV wide. Within that stretch it comes nearest at 5.01 eV, where ε is 0.47 + 16i across c and −0.43 + 15i along c."]}, "run_times": {"this_property": ["r²SCAN single point with independent-particle optics (8 atoms, 500 k-points, 138 bands, k·p interpolation between the k-points): 79 s on 4 vCPUs (AMD EPYC)."]}}